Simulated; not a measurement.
{"material": "amorphous Bi₅₀Pb₅₀ oxide", "nominal_atomic_percent": {"Bi": 22.22, "O": 55.56, "Pb": 22.22}, "how_its_cells_were_made": "The learned potential PET-MAD-S 1.6 cooled 6 melts of about 99 atoms (starting temperature 3900 to 4500 K) at 85 to 98 K/ps, with its pressure corrected to DFT's, to 45% of their starting temperature, and then to 300 K in a few ps. VASP, in r²SCAN+rVV10 without spin, then relaxed each glass's atoms and volume at 0 K. Springs kept the hot anions from pairing. So fast a quench leaves more disorder than a real glass has, and the composition may really crystallise or unmix.", "cell": "Number 2 of 6. One cell's values scatter about the glass's.", "atoms_in_the_cell": {"Bi": 22, "O": 55, "Pb": 22}, "structure": {"method": "A learned potential's quench, last relaxed in r²SCAN+rVV10 by our DFT code.", "cubic_cell_side_angstrom": 12.642, "positions_angstrom": {"Bi": [[11.59, 7.08, 11.02], [8.08, 11.16, 8.12], [0.08, 4.85, 7.18], [5.75, 10.98, 5.39], [9.04, 10.3, 4.77], [10.02, 2.96, 1.19], [6.17, 5.35, 2.72], [11.98, 1.17, 8.48], [9.1, 7.07, 1.87], [2.58, 2.33, 9.04], [1.76, 9.47, 3.81], [4.5, 2.79, 5.12], [12.29, 3.29, 11.34], [6.73, 1.53, 7.69], [3.28, 11.55, 8.84], [9.3, 1.29, 10.72], [3.88, 11.88, 2.4], [3.41, 5.93, 5.33], [1.17, 2.89, 4.07], [5.27, 3.7, 11.24], [1.69, 8.3, 7.56], [5.74, 8.8, 2.35]], "O": [[3.7, 0.49, 10.17], [1.8, 11.01, 10.18], [1.1, 1.61, 10.45], [10.23, 0.03, 9.0], [7.06, 9.57, 12.51], [5.04, 2.06, 3.14], [11.28, 6.95, 2.6], [5.04, 5.14, 0.09], [5.13, 7.03, 3.46], [10.86, 5.15, 10.87], [0.16, 9.31, 6.66], [1.79, 4.62, 5.98], [4.46, 8.14, 0.72], [8.83, 3.05, 12.08], [4.67, 10.02, 10.46], [3.22, 3.64, 10.81], [4.01, 9.92, 3.22], [7.91, 9.49, 9.57], [4.26, 6.05, 7.24], [7.09, 9.45, 4.69], [7.98, 2.34, 9.38], [0.57, 6.66, 8.2], [7.66, 11.84, 5.83], [9.12, 5.14, 1.06], [5.26, 3.0, 7.84], [6.02, 11.76, 3.27], [3.25, 7.21, 11.18], [9.48, 10.07, 6.89], [6.33, 4.37, 4.79], [0.74, 3.64, 8.72], [4.31, 11.21, 0.46], [5.7, 1.07, 5.57], [6.92, 6.96, 1.28], [11.76, 4.02, 0.9], [1.98, 0.34, 7.86], [2.97, 3.93, 3.32], [2.47, 1.68, 5.15], [11.18, 1.73, 12.39], [1.53, 8.14, 2.2], [9.73, 7.6, 11.94], [8.11, 2.64, 6.61], [0.12, 6.81, 0.06], [11.89, 12.18, 6.72], [1.66, 11.21, 2.47], [6.15, 10.38, 7.61], [9.27, 5.34, 6.1], [5.35, 5.27, 9.88], [9.53, 8.23, 4.72], [2.21, 7.62, 5.65], [12.53, 0.86, 4.34], [8.05, 6.1, 3.54], [11.1, 2.42, 6.91], [1.59, 1.74, 2.25], [12.15, 9.43, 3.71], [10.83, 2.53, 9.88]], "Pb": [[6.16, 5.03, 7.79], [10.57, 0.84, 5.43], [1.44, 12.33, 5.74], [0.25, 5.59, 1.96], [3.06, 5.72, 9.54], [5.85, 8.69, 8.99], [8.57, 3.88, 4.69], [11.64, 7.59, 4.85], [2.0, 0.06, 11.69], [5.98, 11.36, 11.7], [11.45, 10.43, 8.05], [6.98, 1.01, 3.7], [9.47, 3.83, 8.03], [3.09, 6.34, 0.59], [2.93, 9.4, 11.94], [7.86, 7.05, 5.64], [6.03, 7.34, 11.91], [12.2, 8.86, 1.5], [8.68, 5.19, 11.48], [0.07, 0.11, 2.18], [3.53, 2.73, 1.61], [9.01, 9.72, 11.54]]}}, "density": {"method": "The volume that VASP's r²SCAN+rVV10 gave after the learned potential's quench.", "known_error": "It was 4% from the measured density (root mean square) in 45 oxide glasses and dense films.", "g_per_cm3": 8.25}, "thermal_conductivity": {"method": "Calculated by the harmonic theory of Allen and Feldman, in r²SCAN+rVV10 without spin, by our plane-wave PAW DFT code. That relaxed the cell's atoms again at its volume, to 0.003 eV/Å, and found its force constants by perturbation theory, at 500 eV and Γ. They were interpolated to 4×4×4 wavevectors, with the long-ranged forces of the Born charges. A mode's diffusivity sums its couplings to the others by the heat flux, and we gave that sum's delta function a Gaussian's standard deviation of 0.61 meV, which is four spacings of the lower half of the modes. The modes have Bose–Einstein statistics, and the structure is frozen at every temperature. Anharmonicity, the long free paths of sound waves, any electrons' heat and a film's interfaces are left out.", "known_error": "It usually reads low, and it failed its check on films. For about 55 bulk oxide glasses at room temperature, it gave a median 0.8 of the measured value, and 0.65 to 1.1 for eight in ten. About a quarter of those were measured as diffusivities, which we multiplied by our own heat capacities. For 19 oxide and nitride films the median was 0.8 too, but that range was 0.5 to 1.6, and it predicted the changes between one laboratory's films no better than assuming none. In–Zn and In–Ga–Zn oxides read 0.45 to 0.75, and no oxide of Hf or Zr could be checked. Other temperatures are nearly unchecked, and the cold values can be much lower still, as Si₃N₄'s was at 100 K.", "at_300_k_w_per_m_k": 0.33, "along_x_y_and_z_at_300_k_w_per_m_k": [0.336, 0.332, 0.321], "by_temperature_w_per_m_k": {"100 K": 0.192, "150 K": 0.246, "200 K": 0.285, "250 K": 0.312, "300 K": 0.33, "400 K": 0.35, "500 K": 0.361, "600 K": 0.368}}, "dielectric_response": {"method": "Perturbation theory in r²SCAN+rVV10 by our DFT code, on a shifted 2×2×2 mesh, with the ions' part from the harmonic modes at Γ. One soft mode can dominate that part in a cell.", "known_error": "These weren't themselves checked against measurements. In 356 oxide cells both constants were a median 2% above those of a method in VASP, whose static constant erred by about 25% against measured oxides. That one was 1.6 to 1.8 times too high for five of nine films with much La or Zr, and only 0.4 to 0.6 of the four highest measured constants, those of Nb₂O₅, SrTa₂O₆, LaLuO₃ and a bismuth borate.", "electronic_dielectric_constant": 5.17, "static_dielectric_constant": 19.5, "mean_born_charges_e": {"Bi": 3.65, "O": -2.55, "Pb": 2.72}}, "run_times": ["r²SCAN+rVV10 relaxation, perturbation theory with a field and Allen–Feldman sums in our DFT code (99 atoms): 1,044 s on 16 vCPUs (AMD EPYC)."]}